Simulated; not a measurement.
{"formula": "Rb2PaNp3O12", "space_group": "P-1", "property": "relaxed structure and formation energy", "method": {"name": "r²SCAN+U (U = 1 eV on Np)", "program": "dft", "known_error": "On 18 oxides and halides of Np and Pu in our tests, each left out of the fit of its elements' energies, it missed measured formation enthalpies by 0.04 eV per atom on average, but, partly against estimated enthalpies, it put some halides 0.05 to 0.27 too low."}, "notes": ["A learned potential took the relaxation's first steps, and DFT finished it. No distortion of lower symmetry was looked for, except any that an order of spins or orbitals brings, so the crystal may be unstable against one.", "The values with spin–orbit coupling rest on a further run, with no atom moved and the spins started along c. All the others leave it out.", "The hull is built from a list of measured and predicted phases of these elements, in the same method. Most of those were relaxed by a learned potential and then loosely by DFT, which in a few left the potential's cell as it was.", "The energies of the metals with a U, and of O₂, F₂ and Cl₂, each have a shift that is fitted to measured formation enthalpies.", "A label such as Np1 counts that element's sites, in the structure's order.", "The crystal's structure is within 0.1 Å of space group C2/m.", "The formation energy is relative to bcc Rb, tetragonal Pa, Np's fitted energy and O₂'s fitted energy.", "Our list of phases has no other structure of this formula, so none was compared.", "Few compounds of Pa have been made, so a missing competing phase is likelier than usual.", "The moments on neptunium are the spins alone, without the orbital moment, which opposes the spin and is usually as large or larger. The real moments on neptunium, and their order, may be quite different, or they may vanish.", "Protactinium and neptunium have no stable isotopes, so this crystal is radioactive.", "The formation energy isn't corrected for spin–orbit coupling.", "In our tests on NpO₂ and PuO₂, the gap in r²SCAN+U was 0.9 to 1.4 eV too narrow (against the measured gaps in McCleskey et al., J. Appl. Phys. 113, 013515, 2013).", "With spin–orbit coupling a gap in r²SCAN+U is usually too narrow, so it needn't be nearer the real one than the gap without.", "r²SCAN+U can choose the wrong magnetic order, or give one to a crystal that really has none.", "With a U, an order of the f orbitals can distort a crystal far more than it really does."], "caution": "Some of these results are doubtful; see the notes after them.", "structure": {"cell": {"a": 7.905, "b": 7.934, "c": 7.937, "alpha": 119.85, "beta": 119.65, "gamma": 90.18}, "sites": [["Rb", "2i", 0.3209, 0.6524, 0.3055], ["Pa", "1a", 0, 0, 0], ["Np", "1b", 0, 0, 0.5], ["Np", "1d", 0.5, 0, 0], ["Np", "1g", 0, 0.5, 0.5], ["O", "2i", 0.0486, 0.3105, 0.6215], ["O", "2i", 0.063, 0.3141, 0.2447], ["O", "2i", 0.0674, 0.9333, 0.2488], ["O", "2i", 0.2935, 0.0624, 0.7311], ["O", "2i", 0.2929, 0.6669, 0.7267], ["O", "2i", 0.3445, 0.0727, 0.1404]], "relaxed_in": "r²SCAN+U (U = 1 eV on Np)", "before_relaxation": {"source": "a calculated one from the Alexandria database", "space_group": "R-3m", "cell": {"a": 7.919, "c": 19.379}, "sites": [["Rb", "6c", 0, 0, 0.3756], ["Pa", "3a", 0, 0, 0], ["Np", "9d", 0.5, 0, 0.5], ["O", "18h", 0.127, 0.873, 0.1858], ["O", "18h", 0.132, 0.868, 0.9374]]}}, "values": {"formation_energy_eV_per_atom": -3.047, "energy_above_hull_meV_per_atom": 62, "band_gap_eV": 1.91, "gap_is_direct": false, "least_direct_gap_eV": 1.93, "density_g_per_cm3": 6.12, "volume_Å3_per_atom": 19.67, "magnetic_order": "ferrimagnetic", "kind_of_order_is_decided_in_this_method": false, "net_moment_μB_per_formula_unit": 2.0, "band_gap_with_spin_orbit_eV": 1.49, "dimensions_of_bonding": 3, "is_polar": false, "nearest_neighbours_Å": {"Np–O": 1.95, "Pa–O": 2.11, "Rb–O": 3.05}, "neighbours": {"Rb": "6 O at 3.05 to 3.44 Å [3 more O at 3.90 to 4.00 Å]", "Pa": "6 O (4 at 2.11 and 2 at 2.31 Å) [PaO₆ octahedron]", "Np1 and Np3": "6 O at 1.96 to 2.13 Å [NpO₆ octahedron]", "Np2": "6 O (2 at 1.95, 2 at 2.25 and 2 at 2.26 Å, the nearest two 180° apart) [NpO₆ octahedron, uneven bonds, angles 87 to 93°]", "O1": "2 Np at 2.10 Å (142° apart) and 1 Rb at 3.23 Å", "O2, O3 and O6": "1 Pa at 2.11 to 2.31 Å, 1 Np at 1.95 to 2.13 Å and 1 Rb at 3.05 to 3.16 Å", "O4 and O5": "2 Np (1 at 1.96 to 1.97 and 1 at 2.25 to 2.26 Å) (141° apart) and 1 Rb at 3.40 to 3.44 Å"}, "shortest_distances_of_other_pairs_Å": {"Pa–Np": 3.95, "Np–Np": 3.97, "Rb–Np": 4.0}, "lowest_mixture_of_other_formulas": [{"formula": "Rb2Np2O7", "space_group": "Imma", "share_of_atoms": 0.611, "formation_energy_eV_per_atom": -2.801, "structure_is_by_analogy": true}, {"formula": "Np2O5", "space_group": "C2/c", "share_of_atoms": 0.194, "formation_energy_eV_per_atom": -3.232, "structure_is_from": "the Materials Project"}, {"formula": "Pa2O5", "space_group": "R-3m", "share_of_atoms": 0.194, "formation_energy_eV_per_atom": -3.954, "structure_is_from": "our own calculations"}], "energy_above_that_mixture_meV_per_atom": 62}, "notes_on_the_results": {"notes": ["The crystal's relaxation moved far from the starting structure.", "The crystal's relaxation began in space group R-3m with 18 atoms in the primitive cell, and didn't keep that symmetry.", "Through its 6 O, Pa shares corners with 6 Np. Through its 6 O, each Np shares corners with 2 Pa and 4 Np (Np–O–Np 141 to 142°). That count leaves out Rb.", "The magnetic order is undecided, since the lowest states are too close to rank with confidence.", "Occupations of the f shells' natural orbitals, out of 1 for each spin, with U = 1 eV on Np: Np2, majority 0.99, 0.98, 0.45, 0.19 × 2, 0.08, 0.07 and minority 0.31, 0.15, 0.14, 0.08, 0.06, 0.04, 0.00; Np3, majority 1.00, 0.45, 0.33, 0.30, 0.15, 0.14, 0.11 and minority 0.34, 0.23, 0.22, 0.15, 0.13, 0.11, 0.00; Np1, majority 1.00, 0.46, 0.33, 0.31, 0.15, 0.14, 0.11 and minority 0.34, 0.23, 0.22, 0.14, 0.13, 0.11, 0.00. These 5f orbitals are found without spin–orbit coupling, which would mix them, so the real states are combinations of them.", "The electrons with a U may settle in several states, and this is the lowest that a search found in this cell. The orbitals with a U have less symmetry than the starting structure, and the atoms were free to follow.", "The band gap is indirect, from the zone-boundary point k = (0, 0, 0.5) to the zone-boundary point k = (0.5, 0, −0.5). Both edges of the gap belong to the majority spin. The least direct gap within one spin lies at a point near k = (0.28, −0.01, 0.23). Here k is in the reciprocal axes of the conventional cell."]}, "run_times": {"relaxation_and_ground_state": ["The learned potential PET-OMat, first guess at the structure, which DFT may not use (18 atoms): 10 s on 4 vCPUs (AMD EPYC).", "r²SCAN+U single point, 5 runs (18 atoms, 3×3×3 k-mesh): from 28 s to 2.2 min (both of those: spin-polarised) on 4 vCPUs, summing to 8.2 min.", "r²SCAN+U single point, 33 runs: from 12 s (18 atoms, 3×3×3 k-mesh, spin-polarised, light settings) to 8.0 min (36 atoms, 72 k-points, spin-polarised) on 16 vCPUs, summing to 37 min.", "r²SCAN+U search for the lowest filling of the orbitals, 3 runs (18 atoms, spin-polarised, light settings): from 47 s (12 k-points) to 13 min (2×2×2 k-mesh) on 4 vCPUs, summing to 18 min.", "r²SCAN+U relaxation, 5 runs (18 atoms, spin-polarised): from 3.2 min (5×5×5 k-mesh, 2 steps) to 14 min (4×4×4 k-mesh, 23 steps) on 16 vCPUs (Intel Xeon), summing to 35 min.", "r²SCAN+U single point with band energies, 3 runs (18 atoms, spin-polarised): from 26 s (3×3×3 k-mesh, bands at 16 k-points) to 2.8 min (144 k-points, bands at 81 k-points) on 16 vCPUs, summing to 4.8 min.", "r²SCAN+U+SOC single point with band energies, 2 runs (18 atoms, 3×3×3 k-mesh): 4.2 min (bands at 16 k-points) and 35 min (with a search for the band edges over many further k-points) on 16 vCPUs (Intel Xeon).", "Together these used 33 vCPU-hours."]}}